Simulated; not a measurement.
{"formula": "TaCrB3", "space_group": "Cmcm", "property": "orbital make-up of the electronic states", "method": {"name": "r²SCAN, with Löwdin's projections of the states", "program": "our DFT code", "known_error": "In our tests on 61 crystals, our DFT code and VASP agreed within 0.05 eV on a centre and 1 point on a share nine times in ten, but another choice of orbitals often changes a share by 10 to 60% of itself, and typically moves a centre by 0.1 eV, or by 0.3 for an early metal's d and 0.7 for a metal's p."}, "notes": ["Our DFT code projects the states on free atoms' orbitals, made orthogonal by Löwdin's method, and our own script averages over energy, so counts and shares are approximate.", "A shell's centre is the mean energy of the middle 80% of its filled states, over all its element's atoms, and its marks are the means around their 10% and 90% points. Its count includes its share of the bonds, so a formally empty shell has one too.", "Energies are from the Fermi level, and states are counted down to −17 eV. A shell may have gaps between its marks, so its centre is a mean and needn't be a level. Weight in a distant band can pull a mark far out, and the centre too.", "Densities of states are of both spins, and are converged to about 5%, except beside narrow peaks and in dips. Those at the Fermi level are averaged over about 0.1 eV, so beside a steep edge they take in its tail.", "The rest of the states lies in shells that aren't named, such as most elements' outer s, or in no orbital, as between the atoms. Most metals' empty p shells aren't projected on, so their neighbours' counts and shares take in part of that weight.", "These states are calculated without spin–orbit coupling, which would split Ta 5d.", "The remaining notes are on the crystal's structure and ground state.", "r²SCAN puts the magnetic metals Cr, Fe and Co too low in energy beside many of their compounds, so one that has been made can seem unstable, most of all where that element is among its competing phases.", "A non-collinear magnetic order, of which none was calculated, may be lower.", "r²SCAN can give a metal moments that are too large, or that the real one lacks, and can choose the wrong order."], "structure": {"cell": {"a": 3.237, "b": 18.404, "c": 3.025}, "sites": [["Ta", "4c", 0, 0.0736, 0.25], ["Cr", "4c", 0, 0.795, 0.25], ["B", "4c", 0, 0.3755, 0.25], ["B", "4c", 0, 0.4755, 0.25], ["B", "4c", 0, 0.6758, 0.25]], "relaxed_in": "r²SCAN", "starting_structure": "a calculated one from the Alexandria database"}, "values": {"filled_shells": {"Ta 5d": {"electrons_per_atom": 3.9, "centre_eV": -4.83, "lower_mark_eV": -10.4, "upper_mark_eV": -1.1}, "Cr 3d": {"electrons_per_atom": 5.1, "centre_eV": -2.39, "lower_mark_eV": -5.7, "upper_mark_eV": -0.4}, "B 2p": {"electrons_per_atom": 2.5, "centre_eV": -5.81, "lower_mark_eV": -10.6, "upper_mark_eV": -2.8}}, "states_at_the_fermi_level_per_eV_per_atom": 0.37, "mean_states_per_eV_per_atom_in_ranges_from_the_fermi_level": {"−1.5 to 0 eV": 0.35, "−0.3 to 0 eV": 0.4, "0 to 0.3 eV": 0.28, "0 to 1.5 eV": 0.36}, "shares_at_the_fermi_level_percent": {"Cr 3d": 62, "Ta 5d": 23, "B 2p": 13, "the rest": 3}, "states_at_the_fermi_level_per_eV_per_atom_of_its_element": {"Ta 5d": 0.43, "Cr 3d": 1.16, "B 2p": 0.079}}, "ground_state": {"method": "r²SCAN", "program": "our DFT code", "energy_above_hull_meV_per_atom": 13, "magnetic_order": "antiferromagnetic"}, "notes_on_the_results": {"notes": ["Within 1.5 eV of the Fermi level the density of states, per eV and atom and averaged over about 0.1 eV, is highest (0.52) at +1.45 eV. Within 1.5 eV of the Fermi level it is lowest (0.23) at −1.20 eV."]}, "run_times": {"this_property": ["Our DFT code, r²SCAN single point with density of states (20 atoms, 726 k-points, 4,851-point k-mesh for the density of states, spin-polarised): 4.7 min on 16 vCPUs (AMD EPYC)."]}}